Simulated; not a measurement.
{"formula": "KSb", "space_group": "P2_1/c", "property": "point defect", "of": {"defect": "O on Sb's site", "site": ["Sb", "4e", 0.3207, 0.5995, 0.2869]}, "method": {"name": "DD-RSH-CAM supercell at one k-point, with the atoms held where r²SCAN+rVV10 left them after a search in PBEsol, and corrected for its size", "program": "VASP 6.6.1, with our DFT code for the band gap and the permittivities, and pydefect 0.10.1 for the correction", "known_error": "Seventeen donors' levels were 0.19 eV from measured ones on average, but the six deeper than 0.1 eV were 0.4 off and the worst 1.7."}, "notes": ["Charges from +1 to −1 were calculated, in a supercell of 48 atoms whose images lie 10.0 Å apart. There, at one mean-value k-point, away from Γ, VASP relaxed 13 defect structures with PBEsol, and then, with r²SCAN+rVV10, the best at each charge that the defect held. A relaxation stops, often at its first step in the second functional, once it is predicted to gain under 4 meV more in the first or 8 meV in the second, and that gain is counted. One that runs out of steps may have up to 50 meV left. The size correction (after Kumagai and Oba) uses a static permittivity of 8.4 to 12.5 by axis. Of two sites it is on the one that is lowest at a charge of +1, by 0.16 eV in PBEsol. Its other charges were started only there, and on another site its levels may differ.", "Only the nearest neighbours are listed, so longer bonds may be left out.", "The remaining notes are on the crystal's structure and ground state.", "Without spin–orbit coupling, a narrow gap in r²SCAN+rVV10 of a compound of Sb, Te, Hg or Tl can be too wide as well as too narrow."], "caution": "Some of these results are doubtful; see the notes after them.", "structure": {"cell": {"a": 7.149, "b": 6.932, "c": 13.352, "beta": 115.02}, "sites": [["K", "4e", 0.2205, 0.0992, 0.3313], ["K", "4e", 0.2403, 0.6675, 0.5325], ["Sb", "4e", 0.3175, 0.1677, 0.6217], ["Sb", "4e", 0.3207, 0.5995, 0.2869]], "relaxed_in": "r²SCAN+rVV10", "starting_structure": "a measured one from the Crystallography Open Database"}, "values": {"host_band_gap_eV": 1.48, "stable_charges": [1, 0, -1], "transition_levels": [{"charges": "+1/0", "above_valence_band_eV": 0.62, "below_conduction_band_eV": 0.86}, {"charges": "0/-1", "above_valence_band_eV": 0.81, "below_conduction_band_eV": 0.67}]}, "ground_state": {"method": "r²SCAN+rVV10", "program": "our DFT code", "energy_above_hull_meV_per_atom": 0, "magnetic_order": "none"}, "notes_on_the_results": {"notes": ["VASP then ran DD-RSH-CAM on three of the defect's structures and on the perfect cell, with the atoms held. Those are the states that were stable in r²SCAN or might become so, and the hybrid hasn't tested any other charge. The valence-band top is the perfect cell's highest level, moved by r²SCAN's step from its k-point to the true top, and the gap of 1.5 eV is DD-RSH-CAM's by our DFT code. These values leave out spin–orbit coupling, which narrows the ground state's gap by 0.03 eV. DD-RSH-CAM's share of exact exchange falls from 100% at short range to 14% at long range, which is the inverse of the crystal's electronic permittivity, and is half way between at 0.4 Å.", "As the Fermi level rises through the gap, the defect's charge goes from +1 to 0, then −1. (+1/0) lies 0.62 eV above the valence-band top and 0.86 eV below the conduction-band bottom. (0/−1) lies 0.81 eV above the valence-band top and 0.67 eV below the conduction-band bottom.", "Counting from the valence-band top, the study from r²SCAN+rVV10's energies, in HSE06's gap of 1.2 eV, has (+1/0) at 0.35 eV; (0/−1) at 0.57 eV. That puts (+1/0) 0.88 eV and (0/−1) 0.66 eV below HSE06's conduction-band bottom.", "At a charge of +1, it has 2 Sb at 2.09 to 2.13 Å, where Sb had 2 Sb at 2.86 Å, and lies 0.9 Å off the site, and one Sb atom has moved 1.3 Å towards the defect's site. At a charge of 0, with one unpaired electron and 79% of the atoms' spin on two Sb, it has 1 Sb at 2.00 Å, where Sb had 2 Sb at 2.86 Å (of which 1 Sb is now 4.36 Å away), and lies 1.4 Å off the site, and one K atom has moved 1.1 Å towards the defect's site. At a charge of −1, it has 1 Sb at 2.00 Å, where Sb had 2 Sb at 2.86 Å (of which 1 Sb is now 4.42 Å away), and lies 1.5 Å off the site, and one K atom has moved 1.2 Å towards the defect's site.", "At a charge of −1, DD-RSH-CAM leaves a force of 1.2 eV/Å, net of any in the perfect cell, on an atom, so that state might gain up to some tenths of an eV by relaxing.", "The charge 0 is stable by only 0.10 eV, which is within this method's error, so it may not be stable at all.", "The remaining notes are on the crystal's structure and ground state.", "Learned potentials relaxed some other structures of this formula and put them higher, and DFT didn't calculate them, so one may still be lower."]}, "run_times": {"this_property": ["Our DFT code, r²SCAN DFPT permittivity and Born charges with their ground state (16 atoms, 48 k-points, further k-points of its own for the field's response): 3.3 min on 16 vCPUs (Intel Xeon).", "Our DFT code, RPA@r²SCAN dielectric matrix at one q-point with its ground state (16 atoms, 2 k-points, 2,501 empty bands, 100 eV screening cutoff): 2.1 min on 16 vCPUs (AMD EPYC).", "Our DFT code, DD-RSH-CAM single point (16 atoms, 24 k-points): 1.7 min on 32 vCPUs (AMD EPYC).", "Our DFT code, DD-RSH-CAM's screened stand-in single point with band energies (16 atoms, 24 k-points, bands at 4 k-points): 3.4 min on 32 vCPUs (Intel Xeon).", "Our DFT code, r²SCAN single point (16 atoms, 18 k-points): 23 s on 4 vCPUs (Intel Xeon).", "Our DFT code, r²SCAN single point (16 atoms, 72 k-points): 11 s on 16 vCPUs (AMD EPYC).", "Our DFT code, r²SCAN single point with band energies, 3 runs (16 atoms, 48 k-points): from 7 s (bands at 33 k-points) to 18 s (bands at 91 k-points) on 16 vCPUs (AMD EPYC), summing to 34 s.", "Our DFT code, HSE06 single point with band energies (16 atoms, 24 k-points, bands at 4 k-points): 3.6 min on 32 vCPUs (AMD EPYC).", "Our DFT code, r²SCAN single point with band energies (16 atoms, 36 k-points, bands at 4 k-points): 18 s on 4 vCPUs (AMD EPYC).", "Our DFT code, r²SCAN DFPT Γ-point phonons, permittivity and Born charges with their ground state (16 atoms, 48 k-points, further k-points of its own for the field's response): 3.0 min on 16 vCPUs (AMD EPYC).", "pydefect, finite-size charge corrections, 13 runs: 2 to 4 s each on 4 vCPUs (AMD EPYC), summing to 32 s.", "Its runs, timed or not, include those on the perfect crystal, and the semilocal search for the defect's structures."]}}